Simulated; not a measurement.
{"material": "amorphous La₅₃Hf₄₇ oxide", "nominal_atomic_percent": {"Hf": 17.18, "La": 19.38, "O": 63.44}, "how_its_cells_were_made": "The learned potential PET-MAD-S 1.6 cooled 6 melts of about 101 atoms (starting temperature 4200 to 4500 K) at 92 to 99 K/ps, with its pressure corrected to DFT's, to 45% of their starting temperature, and then to 300 K in a few ps. VASP, in r²SCAN+rVV10 without spin, then relaxed each glass's atoms and volume at 0 K. Springs kept the hot anions from pairing. So fast a quench leaves more disorder than a real glass has, and the composition may really crystallise or unmix.", "cell": "Number 4 of 6. One cell's values scatter about the glass's.", "atoms_in_the_cell": {"Hf": 17, "La": 20, "O": 64}, "structure": {"method": "A learned potential's quench, last relaxed in r²SCAN+rVV10 by our DFT code.", "cubic_cell_side_angstrom": 11.519, "positions_angstrom": {"Hf": [[10.34, 7.41, 4.37], [4.84, 9.67, 0.96], [3.44, 10.48, 3.65], [9.08, 2.2, 1.21], [2.72, 6.54, 4.24], [8.27, 6.34, 6.49], [5.9, 8.28, 9.68], [7.31, 7.43, 0.95], [1.1, 7.47, 6.93], [9.39, 0.87, 8.24], [1.03, 1.63, 8.3], [9.89, 3.61, 9.48], [4.26, 2.98, 8.84], [0.31, 0.23, 11.08], [7.86, 9.8, 7.44], [1.42, 5.07, 9.83], [4.52, 5.59, 7.51]], "La": [[8.02, 9.78, 4.04], [10.02, 7.1, 9.37], [7.21, 3.36, 7.28], [6.54, 4.88, 3.7], [3.74, 6.35, 0.53], [0.47, 4.75, 2.04], [0.54, 1.15, 2.88], [1.97, 9.12, 9.7], [11.5, 10.42, 5.69], [5.69, 0.6, 5.85], [6.3, 0.43, 10.04], [3.27, 2.5, 0.61], [8.86, 2.16, 4.6], [8.96, 10.15, 0.15], [0.81, 8.74, 2.09], [4.43, 8.78, 6.42], [11.35, 4.28, 6.42], [6.67, 4.28, 11.18], [3.12, 3.15, 4.76], [5.96, 1.14, 2.31]], "O": [[2.33, 8.99, 7.4], [7.53, 5.67, 1.73], [6.23, 2.81, 4.98], [0.06, 9.79, 11.45], [1.46, 2.29, 6.45], [7.71, 0.81, 0.54], [1.41, 10.58, 3.66], [10.91, 5.16, 10.39], [3.08, 6.58, 6.35], [4.17, 8.64, 10.72], [9.74, 2.66, 7.25], [7.64, 2.87, 2.43], [10.39, 0.59, 1.06], [10.76, 1.54, 9.84], [2.13, 6.66, 2.28], [8.15, 2.25, 9.26], [6.59, 9.52, 11.22], [4.85, 0.11, 0.39], [8.66, 10.71, 9.21], [1.33, 4.99, 4.62], [8.95, 5.06, 8.35], [2.96, 9.59, 1.67], [8.13, 8.99, 1.92], [4.87, 4.32, 1.15], [5.85, 4.42, 8.79], [0.91, 5.8, 7.93], [7.86, 7.81, 8.02], [10.39, 2.89, 2.67], [3.83, 1.06, 3.48], [5.41, 7.75, 1.6], [5.99, 9.95, 8.5], [8.83, 7.86, 11.1], [5.38, 10.36, 2.83], [1.47, 11.42, 9.47], [1.68, 6.93, 10.56], [6.29, 6.61, 10.8], [5.18, 2.51, 10.6], [6.56, 9.78, 5.88], [2.54, 2.29, 9.54], [10.86, 6.66, 2.69], [7.43, 0.47, 3.97], [8.29, 7.23, 4.69], [0.01, 8.45, 8.3], [10.44, 9.23, 3.65], [0.31, 3.5, 8.69], [1.97, 4.4, 0.16], [4.74, 7.39, 8.36], [5.42, 1.55, 8.01], [3.52, 8.44, 4.25], [1.91, 3.02, 2.67], [10.39, 6.6, 6.34], [4.08, 3.7, 6.88], [11.17, 0.28, 7.53], [9.07, 3.57, 11.37], [3.39, 4.95, 9.19], [8.59, 4.54, 5.49], [6.29, 5.77, 6.41], [7.93, 0.47, 6.91], [10.51, 0.62, 4.57], [1.62, 0.86, 0.78], [3.8, 10.85, 5.6], [0.83, 7.82, 4.95], [9.37, 9.51, 6.18], [4.19, 5.23, 4.05]]}}, "density": {"method": "The volume that VASP's r²SCAN+rVV10 gave after the learned potential's quench.", "known_error": "It was 4% from the measured density (root mean square) in 45 oxide glasses and dense films.", "g_per_cm3": 7.43}, "thermal_conductivity": {"method": "Calculated by the harmonic theory of Allen and Feldman, in r²SCAN+rVV10 without spin, by our plane-wave PAW DFT code. That relaxed the cell's atoms again at its volume, to 0.003 eV/Å, and found its force constants by perturbation theory, at 500 eV and Γ. They were interpolated to 4×4×4 wavevectors, with the long-ranged forces of the Born charges. A mode's diffusivity sums its couplings to the others by the heat flux, and we gave that sum's delta function a Gaussian's standard deviation of 0.91 meV, which is four spacings of the lower half of the modes. The modes have Bose–Einstein statistics, and the structure is frozen at every temperature. Anharmonicity, the long free paths of sound waves, any electrons' heat and a film's interfaces are left out.", "known_error": "It usually reads low, and it failed its check on films. For about 55 bulk oxide glasses at room temperature, it gave a median 0.8 of the measured value, and 0.65 to 1.1 for eight in ten. About a quarter of those were measured as diffusivities, which we multiplied by our own heat capacities. For 19 oxide and nitride films the median was 0.8 too, but that range was 0.5 to 1.6, and it predicted the changes between one laboratory's films no better than assuming none. In–Zn and In–Ga–Zn oxides read 0.45 to 0.75, and no oxide of Hf or Zr could be checked. Other temperatures are nearly unchecked, and the cold values can be much lower still, as Si₃N₄'s was at 100 K.", "cautions": ["Some of these results are doubtful; see the notes after them."], "at_300_k_w_per_m_k": 0.735, "along_x_y_and_z_at_300_k_w_per_m_k": [0.768, 0.769, 0.67], "by_temperature_w_per_m_k": {"100 K": 0.413, "150 K": 0.542, "200 K": 0.632, "250 K": 0.693, "300 K": 0.735, "400 K": 0.786, "500 K": 0.813, "600 K": 0.829}, "notes_on_the_results": {"cautions": ["In this cell, some interpolated modes away from Γ are imaginary, and are left out."]}}, "dielectric_response": {"method": "Perturbation theory in r²SCAN+rVV10 by our DFT code, on a shifted 2×2×2 mesh, with the ions' part from the harmonic modes at Γ. One soft mode can dominate that part in a cell.", "known_error": "These weren't themselves checked against measurements. In 356 oxide cells both constants were a median 2% above those of a method in VASP, whose static constant erred by about 25% against measured oxides. That one was 1.6 to 1.8 times too high for five of nine films with much La or Zr, and only 0.4 to 0.6 of the four highest measured constants, those of Nb₂O₅, SrTa₂O₆, LaLuO₃ and a bismuth borate.", "electronic_dielectric_constant": 4.19, "static_dielectric_constant": 25.8, "mean_born_charges_e": {"Hf": 4.73, "La": 4.15, "O": -2.55}}, "run_times": ["r²SCAN+rVV10 relaxation, perturbation theory with a field and Allen–Feldman sums in our DFT code (101 atoms): 1,001 s on 16 vCPUs (AMD EPYC)."]}